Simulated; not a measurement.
{"formula": "Li2CePaTe4", "space_group": "P2/m", "property": "a calculation that gave no result", "of": {"calculation": "a sum over the Fermi surface"}, "method": {"name": "a sum over the Fermi surface, for the crystal as relaxed in r²SCAN+rVV10", "program": "dft"}, "notes": ["The remaining notes are on the crystal's structure and ground state.", "Few compounds of Pa have been made, so a missing competing phase is likelier than usual.", "r²SCAN leaves the 4f electron of trivalent Ce at the Fermi level, which can make an insulator a metal. A partly filled 4f shell has several states in r²SCAN, and a calculation can end in one that is up to 0.1 eV per atom above the lowest.", "A partly filled 5f shell has several states in r²SCAN, and a calculation can end in one that is up to 0.1 eV per atom above the lowest, with another gap and another ranking of the magnetic orders. In our tests, r²SCAN's volumes for metals with moments on uranium, plutonium or americium ran from 6% too small to 15% too large.", "The ground state's moments on protactinium are the spins alone, without the orbital moments that spin–orbit coupling brings. The real moments on protactinium, and their order, may be quite different, and in many such metals they vanish.", "r²SCAN+rVV10 can give a metal moments that are too large, or that the real one lacks, and can choose the wrong order."], "caution": "The crystal's structure or ground state is in some doubt; see the notes after the results.", "structure": {"cell": {"a": 7.715, "b": 4.367, "c": 7.524, "beta": 109.44}, "sites": [["Li", "1a", 0, 0, 0], ["Li", "1e", 0.5, 0.5, 0], ["Ce", "1f", 0, 0.5, 0.5], ["Pa", "1g", 0.5, 0, 0.5], ["Te", "2m", 0.2611, 0, 0.7641], ["Te", "2n", 0.2481, 0.5, 0.2365]], "relaxed_in": "r²SCAN+rVV10", "starting_structure": "a calculated one from the Alexandria database"}, "ground_state": {"method": "r²SCAN+rVV10", "program": "dft", "energy_above_hull_meV_per_atom": 44, "magnetic_order": "ferrimagnetic", "kind_of_order_is_decided_in_this_method": false}, "notes_on_the_results": {"notes": ["The electrons settled in another state when the bands were calculated.", "The remaining notes are on the crystal's structure and ground state.", "The magnetic order is undecided, since the lowest states are too close to rank with confidence. Its opposed Ce and Pa moments are equal, as in an antiferromagnet, and it counts as ferrimagnetic only because the cell that was calculated lacks the symmetry that relates their sites in the structure that is given.", "In its magnetic order, a distortion shifts atoms by up to 0.02 Å, which is averaged out in the structure that is given.", "Spin–orbit coupling, which is left out, splits the 5f bands of protactinium, and DFT can miss strong correlation in them, so the real states at the Fermi level may be quite different.", "A further run with spin–orbit coupling ended with markedly other moments than the ground state's, which may or may not be the coupling's doing."]}, "run_times": {"this_calculation": ["r²SCAN+rVV10 single point with band energies, 4 runs (16 atoms, 192 k-points, bands at 50 k-points, spin-polarised): 7.3 to 41 min each on 16 vCPUs, summing to 92 min.", "r²SCAN+rVV10 single point with band energies (16 atoms, 192 k-points, bands at 50 k-points, spin-polarised): 8.8 min on 32 vCPUs (AMD EPYC).", "Together these used 29 vCPU-hours."]}}